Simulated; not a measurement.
{"formula": "Ca3Cu2Zn9", "space_group": "Immm", "property": "Bader charges", "method": {"name": "r²SCAN, with Bader's analysis of the density", "program": "our DFT code", "known_error": "In our tests on over 100 crystals, our DFT code's and VASP's mean charges of an element differed by 0.01 e in the median, and by about 0.3 e at most, in perchlorates, where our DFT code's match a calculation with all the electrons."}, "notes": ["Sites are numbered by element in the order of the structure's list, and are given only where an element's atoms differ by 0.05 e or more.", "A Bader charge is not an oxidation state: in a salt it's usually smaller, and in an alloy it also counts how the atoms share the space.", "Our own script averages the atoms' charges, and gives any maximum of the density on a bond between two like atoms of a non-metal or metalloid to those atoms.", "Electrons between the atoms, as in an electride, count as an atom's unless the density has a maximum there."], "values": {"mean_charges_e": {"Ca": 1.36, "Cu": -0.4, "Zn": -0.37}, "charges_of_unlike_sites_e": {"Zn1": -0.27, "Zn2": -0.35, "Zn3": -0.41}, "mean_basin_volumes_Å3": {"Ca": 13.8, "Cu": 17.1, "Zn": 19.1}}, "structure": {"cell": {"a": 4.288, "b": 9.095, "c": 12.673}, "sites": [["Ca", "2a", 0, 0, 0], ["Ca", "4i", 0, 0, 0.3043], ["Cu", "4h", 0, 0.2019, 0.5], ["Zn", "2d", 0.5, 0, 0.5], ["Zn", "8l", 0, 0.2828, 0.121], ["Zn", "8l", 0, 0.3533, 0.3334]], "relaxed_in": "r²SCAN", "starting_structure": "a calculated one from the Alexandria database"}, "ground_state": {"method": "r²SCAN", "program": "our DFT code", "energy_above_hull_meV_per_atom": 27, "magnetic_order": "none"}, "run_times": {"this_property": ["Our DFT code, r²SCAN single point with Bader charges (14 atoms, 400 k-points): 24 s on 16 vCPUs (AMD EPYC)."]}}